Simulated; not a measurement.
{"formula": "Rb2KScF6", "space_group": "I4/m", "property": "infrared spectrum", "method": {"name": "r²SCAN, from the harmonic vibrations at Γ and the Born charges", "program": "dft", "known_error": "In our tests of r²SCAN on 200 measured infrared and Raman lines of 41 crystals, half of the frequencies were within 1.6% and nine in ten within 7%, soft ones worst, but no intensity was compared with a measurement."}, "notes": ["By symmetry, the optical modes are 3Ag + 3Bg + 3Eg, seen in Raman spectra alone; 4Au + 5Eu, seen in infrared spectra alone; and Bu, seen in neither.", "Only a few kinds of bond are examined in naming a mode's motion, so it may also stretch others.", "The lines are at their harmonic, transverse frequencies. Stability away from Γ wasn't calculated. Intensities are areas, averaged over directions and for a mole of the formula as it's written. A relative one has the largest as 100, and is null where symmetry forbids the line. Brackets give the direction of the field that is absorbed. Only the main shares of the kinetic energy are given.", "The remaining notes are on the crystal's structure and ground state.", "The gap of a halide in r²SCAN is typically 25 to 35% too narrow, by our tests."], "caution": "Some of these results are doubtful; see the notes after them.", "structure": {"cell": {"a": 6.298, "c": 9.151}, "sites": [["Rb", "4d", 0, 0.5, 0.25], ["K", "2a", 0, 0, 0], ["Sc", "2b", 0, 0, 0.5], ["F", "4e", 0, 0, 0.2789], ["F", "8h", 0.2239, 0.3379, 0]], "relaxed_in": "r²SCAN", "starting_structure": "a measured one from the Crystallography Open Database"}, "values": {"infrared_active_lines": 9, "strongest_line_cm-1": 461, "its_intensity_km_per_mol": 1088, "total_intensity_km_per_mol": 2327, "highest_polar_longitudinal_frequency_cm-1": 544, "lines": [{"frequency_cm-1": 17, "symmetry": "Eg", "relative_intensity": null, "raman_active": true, "kinetic_energy": "F 72%, Rb 28%", "motion": "turns ScF₆ groups"}, {"frequency_cm-1": 73, "symmetry": "Eu (⊥ c)", "relative_intensity": 16, "raman_active": false, "kinetic_energy": "Rb 50%, F 38%"}, {"frequency_cm-1": 81, "symmetry": "Eg", "relative_intensity": null, "raman_active": true, "kinetic_energy": "Rb 72%, F 28%"}, {"frequency_cm-1": 88, "symmetry": "Bg", "relative_intensity": null, "raman_active": true, "kinetic_energy": "Rb 100%"}, {"frequency_cm-1": 107, "symmetry": "Ag", "relative_intensity": null, "raman_active": true, "kinetic_energy": "F 100%", "motion": "turns ScF₆ groups"}, {"frequency_cm-1": 108, "symmetry": "Au (∥ c)", "relative_intensity": 7, "raman_active": false, "kinetic_energy": "Rb 54%, F 27%"}, {"frequency_cm-1": 122, "symmetry": "Eu (⊥ c)", "relative_intensity": 2, "raman_active": false, "kinetic_energy": "F 83%", "motion": "bends ScF₆ groups"}, {"frequency_cm-1": 151, "symmetry": "Bu", "relative_intensity": null, "raman_active": false, "kinetic_energy": "F 100%", "motion": "bends ScF₆ groups"}, {"frequency_cm-1": 169, "symmetry": "Au (∥ c)", "relative_intensity": 14, "raman_active": false, "kinetic_energy": "K 67%, F 33%"}, {"frequency_cm-1": 170, "symmetry": "Eu (⊥ c)", "relative_intensity": 18, "raman_active": false, "kinetic_energy": "K 57%, F 40%"}, {"frequency_cm-1": 222, "symmetry": "Eg", "relative_intensity": null, "raman_active": true, "kinetic_energy": "F 100%", "motion": "bends ScF₆ groups"}, {"frequency_cm-1": 235, "symmetry": "Bg", "relative_intensity": null, "raman_active": true, "kinetic_energy": "F 100%", "motion": "bends ScF₆ groups"}, {"frequency_cm-1": 259, "symmetry": "Eu (⊥ c)", "relative_intensity": 5, "raman_active": false, "kinetic_energy": "F 53%, Sc 33%", "motion": "bends ScF₆ groups"}, {"frequency_cm-1": 262, "symmetry": "Au (∥ c)", "relative_intensity": 3, "raman_active": false, "kinetic_energy": "F 52%, Sc 35%", "motion": "bends ScF₆ groups"}, {"frequency_cm-1": 395, "symmetry": "Ag", "relative_intensity": null, "raman_active": true, "kinetic_energy": "F 100%", "motion": "stretches Sc–F antisymmetrically"}, {"frequency_cm-1": 396, "symmetry": "Bg", "relative_intensity": null, "raman_active": true, "kinetic_energy": "F 100%", "motion": "stretches Sc–F antisymmetrically"}, {"frequency_cm-1": 459, "symmetry": "Au (∥ c)", "relative_intensity": 49, "raman_active": false, "kinetic_energy": "F 56%, Sc 43%", "motion": "stretches Sc–F antisymmetrically"}, {"frequency_cm-1": 461, "symmetry": "Eu (⊥ c)", "relative_intensity": 100, "raman_active": false, "kinetic_energy": "F 55%, Sc 45%", "motion": "stretches Sc–F antisymmetrically"}, {"frequency_cm-1": 507, "symmetry": "Ag", "relative_intensity": null, "raman_active": true, "kinetic_energy": "F 100%", "motion": "stretches Sc–F symmetrically"}]}, "measured": ["The measured highest Raman-active phonon that isn't an LO mode is 506 cm⁻¹, between 223 and 252 K, by Raman scattering, on a single crystal (Vtyurin et al., OAJ Materials and Devices, 2021).", "A measured frequency includes anharmonicity, which a harmonic one leaves out, and a mode that the measurement doesn't see can lie higher."], "ground_state": {"method": "r²SCAN", "program": "dft", "energy_above_hull_meV_per_atom": 0, "magnetic_order": "none"}, "notes_on_the_results": {"notes": ["The Born charges, as means over directions and each element's atoms, are 1.21 for Rb, 1.23 for K, 3.34 for Sc and −1.17 for F. A line's dipole needn't follow from the mean Born charges, since their principal values run from −1.70 to −0.87 for F.", "The lowest vibration at Γ, at 17 cm⁻¹, is too near zero to tell whether the crystal would distort."]}, "run_times": {"this_property": ["r²SCAN DFPT Γ-point phonons, permittivity and Born charges with their ground state (10 atoms, 4×4×4 k-mesh, further k-points of its own for the field's response): 16 s on 16 vCPUs (AMD EPYC)."]}}